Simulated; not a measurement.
{"formula": "TbPt2In", "space_group": "P6_3/mmc", "property": "plasma frequency and Fermi velocity", "method": {"name": "r²SCAN", "program": "Our DFT code and BoltzTraP2 26.3.1", "known_error": "In our tests on 28 metals, its plasma frequencies missed the measured ones by 13% in the median and were mostly too high, most of all in the magnets Fe and FeSn, at 1.7 and 2.6 times the measured."}, "notes": ["BoltzTraP2 interpolated the bands from 264 irreducible k-points. The sums over the Fermi surface are at 300 K, without spin–orbit coupling. The plasma frequency is Drude's, unscreened. All electrons are taken to have one mean free path λ, which isn't calculated. Correlations that make electrons heavier are left out.", "The remaining notes are on the crystal's structure and ground state.", "Tb is calculated as trivalent, with its 4f electrons held in the core, so their moment and levels are left out. Its PAW file is pslibrary's, regenerated with an added f projector that was set by agreement with VASP.", "The ground state's values with spin–orbit coupling are our DFT code's without it, plus the changes that VASP finds in r²SCAN, since our DFT code can't add it with our PAW files that hold 4f electrons in the core."], "caution": "The crystal's structure or ground state is in some doubt; see the notes after the results.", "structure": {"cell": {"a": 4.548, "c": 9.028}, "sites": [["Tb", "2c", "1/3", "2/3", 0.25], ["Pt", "4f", "1/3", "2/3", 0.5911], ["In", "2a", 0, 0, 0]], "relaxed_in": "r²SCAN", "starting_structure": "a calculated one from the Materials Project"}, "values": {"plasma_frequency_eV": 4.83, "rms_fermi_velocity_1e5_m_per_s": 6.03, "resistivity_times_mean_free_path_1e-16_ohm_m2": 14.0, "lowest_plasma_frequency_eV": 4.35, "highest_plasma_frequency_eV": 5.05, "resistivity_times_mean_free_path_along_best_axis_1e-16_ohm_m2": 12.9, "resistivity_times_mean_free_path_along_worst_axis_1e-16_ohm_m2": 16.9}, "ground_state": {"method": "r²SCAN", "program": "our DFT code", "energy_above_hull_meV_per_atom": 0, "magnetic_order_without_4f_moments": "none"}, "notes_on_the_results": {"notes": ["The plasma frequency is 5.05 eV in the ab plane and 4.35 along c, with a root mean square of 4.83. On their own k-mesh, these sums have 0.50 states per eV and atom at the Fermi level.", "The resistivity times λ is 12.9 × 10⁻¹⁶ Ω m² in the ab plane and 16.9 along c, with a harmonic mean of 14.0.", "The remaining notes are on the crystal's structure and ground state.", "Learned potentials relaxed some other structures of this formula and put them higher, and DFT didn't calculate them, so one may still be lower."]}, "run_times": {"this_property": ["Our DFT code, r²SCAN single point with band energies, 2 runs (8 atoms, 405 k-points): 15 s (bands at 42 k-points) and 21 s (bands at 135 k-points) on 4 vCPUs (AMD EPYC).", "Our DFT code, r²SCAN single point with band energies, 3 runs (8 atoms, 405 k-points): from 8 s to 11 s (both of those: bands at 320 k-points) on 16 vCPUs (AMD EPYC), summing to 29 s.", "BoltzTraP2, band interpolation and Boltzmann transport, 3 runs (8 atoms, 5 bands): from 6 s (42 irreducible k-points) to 6 s (264 irreducible k-points) on 4 vCPUs (AMD EPYC), summing to 18 s.", "Together these used 11 vCPU-minutes."]}}